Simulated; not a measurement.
{"material": "amorphous SiO₂/largely crystalline HfO₂ with an oxide layer of P, at 10.9×10¹⁴ cations/cm²", "family": "thinner and thicker dipole layers between amorphous silica and largely crystalline hafnia", "design": {"dopant": "P", "codopant": null, "share": 50, "cations": 12}, "added_cations_1e14_per_cm2": {"P": 10.88}, "method": "Learned potentials made this structure. NEP89 quenched the two films, and PET-MAD relaxed them, and then, with every mass set to 25 u, melted the middle of the stack at 5000 K, held it at 3200 K for 4.5 ps, cooled it to 1400 K in 9 ps and then to 100 K, and relaxed it. r²SCAN at 500 eV (PAW, Γ point, dipole correction) then relaxed it for up to 12 steps, towards 0.12 eV/Å. Atoms tagged 0 stayed where the potentials put them, and those tagged 2 moved as one body. The undoped stacks' and crystalline oxides' values were calculated beforehand in the DFT code, with the same PAW files. A threshold shift is the vacuum step of a blank, which is the same stack with a layer of HfO₂, less this stack's. In trials with P alone, at eight cations a cell, no chain of bonds joined the silica to the hafnia in 3 of 16 cells. The shift of such a cell is that of two separate faces with the oxide between them, and not of a bonded gate stack. The blank's layer has as many cations as this one. What HSE06 adds to the blank is taken from a blank with eight. No cell was tested for whether bonds still join the silica to the hafnia.", "check_against_measurements": "At this dose the method failed its check. With La, Al and Y, mean shifts from the blank were 0.37 V off, where predicting no shift gives 0.29, though the three came out in the measured order. From the stack with no layer, which wasn't the check's zero, they were 0.20 V off. The measured values were interpolated or scaled from other doses, and the other elements and quantities are unchecked at this one. No measured shift was compared for P.", "limits": "There is no silicon channel, gate metal or fixed charge, and the layer was put at the interface by hand. The potentials have no explicit long-range electrostatics. PET-MAD's energies favour large dipoles more than r²SCAN's do, so it probably exaggerates differences between layers. The slab's free faces can set its gap. The melt's height is fixed by an assumed volume for each oxide, which the added thickness mostly repeats.", "note": "This is one small glass. Its step scatters from glass to glass by 0.6 to 1.2 V, depending on the layer, so only the mean of many is a prediction. A state's shares are as the DFT code divides it among the atoms, and another division would give other shares.", "zero_of_the_shifts": "The blank only adds HfO₂ to HfO₂, which should shift nothing, yet its vacuum step lies 0.41 ± 0.05 V from that of the stack with no layer, for an unknown cause. So the zero of these shifts is unsure by about that much, and those from the blank were mostly more negative than the measured ones.", "threshold_shift_of_all_cells_V": {"mean": -1.039, "standard_error": 0.156, "cells": 119, "mean_from_the_stack_with_no_layer": -0.634}, "left_out_of_the_mean_because": "the gap was under 0.2 eV", "r2SCAN": {"vacuum_step_hafnia_less_silica_eV": 0.13, "slab_gap_eV": 0.127, "highest_filled_state_shares": {"O": 0.93, "Si": 0.0, "Hf": 0.07, "P": 0.0}, "lowest_empty_state_shares": {"O": 0.57, "Si": 0.0, "Hf": 0.01, "P": 0.43}, "threshold_shift_V": -1.529, "largest_force_left_eV_per_angstrom": 4.43, "dopants": {"P": {"effective_coordination_number": 3.73, "oxygen_bond_angstrom": 1.543, "share_of_its_oxygens_on_Si": 0.0, "share_of_its_oxygens_on_Hf": 0.62}}, "Si_O_Si_bridges": 48, "oxygens_on_one_Si": 0, "O_O_bonds": 0}, "structure_from_the_learned_potentials": {"cell_angstrom": [10.5, 10.5, 32.0], "elements": "O Si O O O Si Si Si Si O O Si O O Si O O Si O O O Si O O O O O Si Si Si O O O O O Si O Si O Si O O O Si Si O O O Si Si O O Si O Si O O O O O O Si O O Si O O O O O O Si Hf O O Hf O Hf O Hf O O Hf O Hf O O O O O Hf Hf Hf O O Hf O O O Hf O Hf O Hf O O O O Hf Hf Hf Hf O Hf O O O Hf O O O O O Hf O Hf O O O O Hf O O O O Hf O O O O O Hf O O O O O O O O P P O O P O O O P P O P O O O O O O O P P P O O O O O P O O O O P O O P", "tags": "000101101000011110101101111000110100010111000001100111101000011001010111222211211122221111112221221122221111221112222112212122111112211121222211111111111111111111111111111111111111111111", "positions_angstrom": [[9.705, 2.914, 5.105], [5.353, 4.503, 6.516], [2.316, 9.972, 5.63], [6.124, 3.72, 10.423], [0.91, 6.389, 7.445], [9.212, 6.281, 11.602], [5.232, 10.45, 11.524], [0.956, 6.766, 5.846], [1.621, 7.044, 11.468], [6.154, 0.969, 7.711], [7.594, 1.298, 5.543], [10.492, 2.656, 8.255], [0.578, 3.699, 7.16], [7.63, 8.66, 10.08], [4.927, 2.661, 10.703], [1.533, 7.247, 9.853], [2.182, 10.083, 10.015], [9.18, 1.547, 5.881], [5.264, 10.088, 9.926], [6.654, 5.392, 6.136], [1.06, 3.683, 11.486], [2.262, 9.918, 11.638], [1.204, 1.643, 8.633], [0.973, 0.214, 12.245], [8.113, 7.325, 12.267], [5.587, 1.539, 11.672], [9.076, 4.658, 11.79], [7.882, 5.614, 7.142], [3.874, 9.891, 6.166], [2.011, 6.292, 8.631], [0.167, 6.738, 12.106], [6.418, 6.289, 9.778], [5.508, 2.968, 5.999], [2.603, 5.792, 11.754], [10.183, 0.298, 5.532], [0.75, 9.684, 6.095], [4.953, 0.424, 5.463], [7.738, 7.203, 9.401], [9.308, 1.839, 7.48], [2.398, 4.401, 10.938], [10.135, 0.079, 9.983], [3.65, 3.453, 11.281], [0.666, 5.363, 5.023], [6.073, 1.426, 6.145], [3.725, 6.947, 6.328], [9.153, 5.271, 6.297], [5.13, 4.514, 8.137], [2.245, 4.827, 9.35], [9.988, 3.426, 11.192], [10.303, 4.247, 5.838], [4.221, 5.457, 5.871], [9.877, 3.352, 9.57], [0.977, 0.088, 9.057], [8.887, 9.901, 12.139], [6.315, 4.757, 9.227], [3.804, 10.355, 7.73], [9.542, 1.982, 11.79], [2.442, 7.147, 5.392], [4.506, 8.368, 6.091], [0.769, 9.697, 7.728], [0.193, 8.203, 5.629], [7.734, 8.841, 11.713], [6.315, 9.459, 12.216], [7.91, 7.113, 7.792], [4.909, 0.551, 8.68], [2.173, 8.384, 12.122], [7.689, 4.542, 8.363], [4.393, 1.937, 9.349], [3.37, 6.848, 7.925], [3.725, 10.38, 12.114], [9.082, 6.518, 10.004], [9.995, 0.435, 11.57], [0.951, 6.508, 26.538], [0.943, 2.506, 24.97], [0.951, 5.032, 25.155], [4.449, 1.254, 26.551], [9.402, 7.89, 21.134], [4.204, 3.941, 18.43], [2.7, 5.358, 26.971], [1.227, 0.272, 22.669], [9.254, 3.654, 23.315], [9.787, 10.268, 18.982], [6.198, 3.918, 25.444], [6.201, 0.106, 26.977], [0.947, 1.251, 26.55], [7.947, 10.285, 25.156], [5.886, 1.258, 23.226], [4.456, 4.965, 22.107], [2.743, 9.376, 23.391], [0.848, 3.499, 21.182], [8.124, 5.012, 22.495], [4.613, 2.948, 22.816], [7.949, 6.507, 26.541], [4.446, 7.755, 24.963], [0.949, 10.286, 25.149], [2.362, 4.879, 21.723], [2.698, 2.548, 26.925], [7.944, 2.508, 24.965], [3.184, 4.309, 19.991], [0.859, 9.102, 19.349], [6.201, 7.798, 26.918], [7.948, 1.256, 26.549], [4.45, 10.283, 25.162], [2.699, 3.916, 25.449], [6.734, 6.528, 22.74], [3.124, 1.272, 22.574], [6.128, 3.77, 19.254], [9.47, 6.384, 23.134], [6.199, 9.169, 25.446], [9.698, 9.172, 25.435], [8.861, 1.27, 18.159], [4.73, 6.725, 22.994], [4.887, 9.943, 20.77], [4.45, 6.502, 26.546], [2.693, 7.8, 26.916], [9.691, 2.552, 26.927], [7.945, 7.757, 24.956], [0.63, 7.518, 22.814], [2.526, 6.574, 22.891], [9.7, 5.363, 26.969], [4.448, 5.031, 25.156], [2.561, 10.286, 18.794], [9.699, 7.803, 26.906], [4.57, 10.366, 22.75], [4.446, 2.504, 24.966], [2.698, 9.169, 25.441], [4.475, 7.565, 21.192], [2.732, 3.733, 23.326], [10.029, 1.164, 23.067], [5.922, 8.876, 23.331], [7.937, 8.458, 22.561], [9.7, 0.108, 26.966], [6.199, 5.356, 26.969], [9.869, 9.04, 23.387], [1.167, 9.078, 21.366], [8.135, 1.721, 22.975], [2.694, 0.106, 26.97], [7.599, 3.016, 21.274], [7.948, 5.035, 25.153], [0.951, 7.757, 24.952], [6.196, 2.549, 26.92], [9.697, 3.92, 25.45], [6.37, 3.867, 23.396], [4.284, 5.973, 18.157], [8.85, 5.512, 20.498], [8.96, 7.772, 16.825], [10.045, 8.355, 14.949], [5.24, 2.25, 20.92], [9.828, 3.868, 14.545], [7.406, 2.067, 16.692], [1.381, 2.642, 17.413], [3.794, 7.389, 18.264], [8.583, 6.12, 14.876], [8.218, 4.418, 16.67], [3.233, 0.67, 17.787], [0.969, 1.014, 20.764], [0.338, 6.082, 16.032], [4.098, 1.799, 18.266], [9.72, 6.93, 15.671], [6.947, 3.44, 16.305], [4.091, 10.336, 16.767], [9.83, 9.104, 16.416], [7.889, 10.375, 22.207], [6.834, 8.319, 20.604], [4.636, 8.994, 14.662], [9.017, 10.355, 16.419], [10.349, 7.212, 19.038], [5.573, 3.88, 16.651], [4.979, 8.276, 18.87], [9.875, 6.628, 20.36], [8.661, 4.51, 15.103], [5.37, 8.539, 20.408], [2.338, 3.755, 17.092], [9.68, 2.415, 19.64], [2.507, 7.645, 18.961], [3.772, 7.85, 16.753], [7.185, 1.487, 19.351], [0.572, 2.378, 20.237], [10.425, 2.476, 17.084], [0.662, 9.094, 17.104], [2.08, 1.291, 16.869], [1.544, 2.503, 18.978], [3.651, 9.103, 15.747], [0.712, 6.204, 21.109], [7.242, 3.831, 14.729], [6.539, 2.613, 20.19]]}, "structure_after_r2SCAN": {"cell_angstrom": [10.5, 10.5, 32.0], "elements": "O Si O O O Si Si Si Si O O Si O O Si O O Si O O O Si O O O O O Si Si Si O O O O O Si O Si O Si O O O Si Si O O O Si Si O O Si O Si O O O O O O Si O O Si O O O O O O Si Hf O O Hf O Hf O Hf O O Hf O Hf O O O O O Hf Hf Hf O O Hf O O O Hf O Hf O Hf O O O O Hf Hf Hf Hf O Hf O O O Hf O O O O O Hf O Hf O O O O Hf O O O O Hf O O O O O Hf O O O O O O O O P P O O P O O O P P O P O O O O O O O P P P O O O O O P O O O O P O O P", "tags": "000101101000011110101101111000110100010111000001100111101000011001010111222211211122221111112221221122221111221112222112212122111112211121222211111111111111111111111111111111111111111111", "positions_angstrom": [[9.705, 2.914, 5.105], [5.353, 4.503, 6.516], [2.316, 9.972, 5.63], [6.153, 3.684, 10.409], [0.91, 6.389, 7.445], [9.212, 6.226, 11.635], [5.263, 10.423, 11.51], [0.956, 6.766, 5.846], [1.622, 7.03, 11.455], [6.154, 0.969, 7.711], [7.594, 1.298, 5.543], [10.492, 2.656, 8.255], [0.578, 3.699, 7.16], [7.663, 8.616, 10.112], [4.943, 2.648, 10.71], [1.524, 7.247, 9.845], [2.212, 10.089, 10.005], [9.18, 1.547, 5.881], [5.301, 10.077, 9.913], [6.654, 5.392, 6.136], [1.091, 3.646, 11.447], [2.28, 9.902, 11.626], [1.204, 1.643, 8.633], [1.004, 0.204, 12.247], [8.135, 7.287, 12.313], [5.596, 1.516, 11.676], [9.133, 4.598, 11.865], [7.882, 5.614, 7.142], [3.874, 9.891, 6.166], [2.011, 6.292, 8.631], [0.178, 6.694, 12.091], [6.408, 6.274, 9.78], [5.508, 2.968, 5.999], [2.605, 5.783, 11.75], [10.183, 0.298, 5.532], [0.75, 9.684, 6.095], [4.953, 0.424, 5.463], [7.74, 7.169, 9.41], [9.308, 1.839, 7.48], [2.422, 4.393, 10.929], [10.159, 0.043, 9.995], [3.686, 3.467, 11.282], [0.666, 5.363, 5.023], [6.073, 1.426, 6.145], [3.725, 6.947, 6.328], [9.153, 5.271, 6.297], [5.13, 4.514, 8.137], [2.262, 4.829, 9.344], [10.019, 3.388, 11.184], [10.303, 4.247, 5.838], [4.221, 5.457, 5.871], [9.871, 3.353, 9.566], [0.989, 0.084, 9.056], [8.922, 9.862, 12.161], [6.315, 4.742, 9.225], [3.804, 10.355, 7.73], [9.559, 1.947, 11.77], [2.442, 7.147, 5.392], [4.506, 8.368, 6.091], [0.769, 9.697, 7.728], [0.193, 8.203, 5.629], [7.763, 8.803, 11.74], [6.337, 9.435, 12.236], [7.91, 7.113, 7.792], [4.909, 0.551, 8.68], [2.163, 8.373, 12.108], [7.689, 4.542, 8.363], [4.387, 1.92, 9.368], [3.37, 6.848, 7.925], [3.76, 10.32, 12.106], [9.051, 6.438, 10.038], [10.023, 0.401, 11.58], [2.412, 4.767, 26.549], [2.404, 0.765, 24.981], [2.412, 3.29, 25.165], [5.91, -0.487, 26.561], [10.844, 6.26, 21.139], [5.648, 2.405, 18.422], [4.162, 3.616, 26.981], [2.61, -1.378, 22.772], [10.682, 1.945, 23.295], [11.303, 8.749, 18.779], [7.66, 2.176, 25.455], [7.662, -1.635, 26.988], [2.409, -0.49, 26.561], [9.408, 8.543, 25.167], [7.315, -0.475, 23.19], [5.937, 3.264, 22.123], [4.105, 7.614, 23.389], [2.266, 1.912, 21.248], [9.716, 3.398, 22.436], [6.063, 1.246, 22.833], [9.411, 4.766, 26.552], [5.907, 6.014, 24.974], [2.41, 8.545, 25.16], [3.851, 3.235, 21.759], [4.159, 0.807, 26.936], [9.406, 0.766, 24.976], [4.657, 2.704, 19.987], [2.308, 7.598, 19.44], [7.663, 6.056, 26.929], [9.41, -0.486, 26.56], [5.911, 8.541, 25.172], [4.16, 2.174, 25.46], [8.268, 4.842, 22.683], [4.542, -0.441, 22.649], [7.541, 2.195, 19.259], [11.095, 4.664, 23.113], [7.66, 7.428, 25.457], [11.159, 7.431, 25.446], [10.312, -0.167, 18.127], [6.273, 5.025, 22.994], [6.248, 8.248, 20.835], [5.911, 4.761, 26.556], [4.154, 6.059, 26.926], [11.153, 0.81, 26.937], [9.406, 6.016, 24.966], [2.189, 5.886, 22.829], [4.053, 4.905, 22.902], [11.161, 3.621, 26.979], [5.91, 3.29, 25.166], [3.949, 8.852, 18.817], [11.161, 6.061, 26.916], [5.958, 8.65, 22.821], [5.907, 0.762, 24.976], [4.159, 7.427, 25.452], [5.995, 5.824, 21.139], [4.184, 2.042, 23.318], [11.419, -0.488, 23.08], [7.368, 7.153, 23.309], [9.408, 6.879, 22.545], [11.162, -1.634, 26.977], [7.661, 3.614, 26.98], [11.37, 7.378, 23.388], [2.59, 7.489, 21.352], [9.501, 0.111, 22.97], [4.156, -1.636, 26.98], [9.01, 1.398, 21.236], [9.41, 3.293, 25.164], [2.413, 6.015, 24.963], [7.657, 0.807, 26.93], [11.158, 2.178, 25.46], [7.822, 2.093, 23.412], [5.654, 4.44, 18.148], [10.436, 3.901, 20.432], [10.588, 6.57, 16.808], [11.596, 7.014, 14.854], [6.675, 0.58, 20.891], [11.146, 2.729, 14.278], [8.915, 0.745, 16.639], [2.723, 1.284, 17.494], [5.199, 5.848, 18.323], [9.932, 4.933, 14.902], [9.687, 3.114, 16.591], [4.477, -0.769, 17.734], [2.389, -0.569, 20.807], [1.759, 4.718, 15.941], [5.522, 0.252, 18.062], [11.183, 5.63, 15.618], [8.427, 2.113, 16.272], [5.045, 8.773, 16.563], [11.504, 7.829, 16.286], [9.347, 8.755, 22.168], [8.295, 6.737, 20.554], [4.368, 7.337, 14.437], [10.753, 9.115, 16.245], [11.832, 5.728, 19.03], [7.061, 2.522, 16.681], [6.408, 6.728, 18.837], [11.411, 5.064, 20.343], [10.015, 3.286, 14.994], [6.819, 6.895, 20.42], [3.713, 2.36, 17.187], [11.077, 0.817, 19.719], [3.928, 6.182, 19.004], [5.032, 6.315, 16.762], [8.604, -0.074, 19.259], [1.979, 0.797, 20.305], [11.759, 1.237, 17.186], [2.418, 7.757, 16.879], [3.318, -0.091, 16.895], [2.925, 0.998, 19.029], [4.389, 7.464, 15.947], [2.273, 4.656, 21.046], [8.61, 2.563, 14.693], [7.952, 1.012, 20.168]]}, "run_times": ["melt and quench of 2 cells with the learned potential PET-MAD, 64 runs (186 atoms): 3,452 to 8,199 s each on 4 vCPUs (AMD EPYC, Intel Xeon).", "r²SCAN relaxation, 126 runs (186 atoms): 158 to 898 s each on 16 vCPUs (AMD EPYC, Intel Xeon).", "HSE06 single point, 4 runs (186 atoms): 742 to 1,096 s each on 16 vCPUs (AMD EPYC)."]}